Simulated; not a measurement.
{"formula": "Sr3Cu4Al4", "space_group": "I-43m", "property": "electric field gradients and quadrupole couplings", "method": {"name": "r²SCAN", "program": "dft", "known_error": "In our tests on 74 crystals, 83 quadrupole couplings of various elements lay typically 10% from the measured ones, and within 25% four times in five, though small ones can be far off."}, "notes": ["The gradients are for atoms at rest. Vzz is the tensor's principal value of largest size. A coupling is the size of eQVzz/h, for the isotope's tabulated quadrupole moment Q (Stone, IAEA, INDC(NDS)-0833, 2021)."], "caution": "Some of these results are doubtful; see the notes after them.", "structure": {"cell": {"a": 7.807}, "sites": [["Sr", "6b", 0, 0.5, 0.5], ["Cu", "8c", 0.1875, 0.1875, 0.1875], ["Al", "8c", 0.3701, 0.3701, 0.3701]], "relaxed_in": "r²SCAN", "starting_structure": "a calculated one from the Alexandria database"}, "values": {"sites": {"Sr": {"Vzz_1e21_V_per_m2": -7.65, "asymmetry": 0.0, "isotope": "87Sr", "quadrupole_coupling_size_MHz": 56.4, "highest_NQR_line_MHz": 9.4}, "Cu": {"Vzz_1e21_V_per_m2": -1.99, "asymmetry": 0.0, "Vzz_axis": "along ⟨111⟩ (towards a neighbouring Al)", "isotope": "63Cu", "quadrupole_coupling_size_MHz": 10.6, "highest_NQR_line_MHz": 5.3}, "Al": {"Vzz_1e21_V_per_m2": 0.02}}}, "ground_state": {"method": "r²SCAN", "program": "dft", "energy_above_hull_meV_per_atom": 78, "magnetic_order": "none"}, "notes_on_the_results": {"notes": ["Among the atoms of Cu, Vzz lies along 4 different directions.", "By Löwdin's projections, Cu's d orbitals hold 9.73 electrons, and dxy + dx²−y² − (dxz + dyz)/2 − dz² is +0.05, with z along the axis of Vzz. These counts move charge from anions to cations, so they compare only between sites with like neighbours, and to about 0.03 electron. A positive imbalance makes Vzz more positive, but uneven p orbitals, which aren't counted, often outweigh it.", "At Sr and Al, a coarser mesh of k-points may change the gradient by up to a quarter, or by 0.04 × 10²¹ V/m² where it is small.", "At Al the asymmetry comes out as 0.00, and 27Al's coupling and highest NQR line as 0.069 and 0.021 MHz. Only Vzz is given as a value, and it shows only that the gradient is near zero, since in a metal so small a one may be mostly the k-mesh's noise."]}, "run_times": {"this_property": ["r²SCAN single point with electric field gradients, 2 runs (11 atoms): 18 s (8×8×8 k-mesh) and 23 s (10×10×10 k-mesh) on 4 vCPUs (AMD EPYC).", "r²SCAN single point (11 atoms, 8×8×8 k-mesh): 22 s on 4 vCPUs (AMD EPYC).", "Together these used 4.2 vCPU-minutes."]}}